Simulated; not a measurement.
{"compound": "Zn(C13H22N)(Et)", "formula": "C15H27NZn", "g_per_mol": 286.8, "ligands_with_charges_guessed_from_their_bond_lengths": {"C13H22N": "Cc1c(C)c(CCN(C)C)[c-](C)c1C, bound by 2 C and 1 N", "Et": "C[CH2-], bound by 1 C"}, "crystal": "The start is a measured structure (at 100 K, Chilleck et al., 2013, doi:10.1021/om301181e; COD 4080081). As it's used here, it's in P2_1/c and is made of molecules, with 8 C15H27NZn in a primitive cell.", "method": "Plane-wave PAW DFT in VASP 6.6.1, at 520 eV, without spin–orbit coupling. rev-vdW-DF2 relaxed the crystal, with its cell and in its starting symmetry unless a mode at Γ proved clearly unstable, and the free molecule. r²SCAN-D4, r²SCAN+rVV10 and, in all but the dearest crystals, PBE0-D4 are single points on those structures. The compound is taken to stay this crystal and to evaporate whole: melting, other crystal forms, the loss of a ligand and decomposition weren't calculated, so a value doesn't show that it can be sublimed. Each molecule is in a cube that keeps it over 9 Å from its images, with a dipole correction. The crystal's k-mesh is 2×2×1 for its energies, in a primitive cell of 10.6×14.0×20.3 Å, and repeats over at least 10.5 Å for its relaxation. This crystal has no PBE0-D4, as it would probably have taken over 10 hours on the one machine of 32 CPUs that a run has. No larger or smaller molecule was tried in the vapour. Its vibrations weren't calculated, so it has no vapour pressure, and the crystal's stability is untested.", "known_errors": ["In a check against measurements, rev-vdW-DF2 met our marks for enthalpies and temperatures, but missed our mark for changes between like compounds. They're mostly halides, carbonyls, cyclopentadienyls and β-diketonates, with no amide or alkoxide. Some vibrations, single points and gases' shapes were redone after its first scores.", "On 69 measured crystals the enthalpy's mean error was 13% in rev-vdW-DF2, 13% in r²SCAN-D4, 19% in r²SCAN+rVV10 and 11% in PBE0-D4, with biases of +8%, +3%, +17% and +3%. Part of that is the measurements', as two of one compound differ by 13% on average, in the 39 that have several. In rev-vdW-DF2 the change between 92 like pairs was off by 14 kJ/mol (81% of its mean size), with the right sign in 40 of the 53 changes of 10 kJ/mol or more.", "On 29, the kelvins at which a measured pressure is reached were off by 8%, 12%, 8% and 12%, in that order of methods, and the pressures by a mean 1.0, 1.6, 1.0 and 1.7 powers of ten. For the 16 metal-organics, hypothetical packings included, log10 of the calculated pressure over the measured one averaged +1.2, +1.9, +0.1 and +2.4, and 9 M(acac)3's entropies of sublimation were 12 to 20% too high, which r²SCAN+rVV10's high enthalpies offset.", "Hypothetical packings were off by 24% in 25 enthalpies and 15% in 6 temperatures, in rev-vdW-DF2. The worst temperature, ZrBr4's, was off by -44%.", "A second DFT program, our DFT code, repeated 44 early crystals' static energies on the same structures. It differed by a mean 1.5% in r²SCAN+rVV10, but was always lower in rev-vdW-DF2: by 4 to 7% for compounds with carbon, and by up to 18% for halides.", "In small crystals, 680 eV (six tested) or finer grids (five) moved the static energies by 0.6% at most. Another 3 Å on the least vacuum and the mesh's least repeat (eleven) moved them by up to 0.3%, or 2% in SbI3. A larger cell for the vibrations moved six crystals' entropies by up to 1.6%, and their lowest optical modes by up to 7%, but in 39 whose first cell had forces of over 0.04 eV/Å it moved the entropy by up to 6%, and in 17 of those a low mode by 10 to 58%. ", "For a random 30 early molecules of over 35 atoms, a longer search of the gas's shapes, from another seed, gained at most 0.6 kJ/mol (0.3% of the static energy). "], "spin": {"net_unpaired_electrons": "0", "about": "No other spin of the crystal's own molecule was calculated."}, "sublimation": [{"change": "Zn(C13H22N)(Et), crystal → Zn(C13H22N)(Et), gas", "static_energy_kJ_per_mol": {"rev-vdW-DF2": 117.4, "r²SCAN-D4": 107.5, "r²SCAN+rVV10": 122.2, "range": "14.7 kJ/mol, 13% of their mean size"}, "enthalpy_at_298_K_kJ_per_mol_guessed_as_2RT_less": {"rev-vdW-DF2": 112.4, "r²SCAN-D4": 102.5, "r²SCAN+rVV10": 117.2, "range": "14.7 kJ/mol, 13% of their mean size"}}], "parts_of_the_first_static_energy_kJ_per_mol": {"parting_the_rigid_molecules_in_rev-vdW-DF2": 124.8, "their_relaxing_in_the_gas_in_rev-vdW-DF2": -7.4, "the_D4_term_of_r²SCAN-D4": 66.8}, "in_rev-vdW-DF2": {"mean_bonds_Å": {"measured": {"Zn–C": 2.134, "Zn–N": 2.188}, "relaxed_crystal": {"Zn–C": 2.138, "Zn–N": 2.215}, "gas": {"Zn–C": 2.157, "Zn–N": 2.348}}, "crystal": {"density_g_per_cm3": 1.287, "short_contacts_between_molecules_Å": {"C···H": 2.68, "H···H": 2.12, "C···C": 3.33, "Zn···C": 3.98}, "space_group": "P2_1/c", "hall_symbol": "-P 2ybc", "cell_Å_and_degrees": [13.965, 20.308, 10.632, 90.0, 100.961, 90.0], "fractional_sites": "Zn 0.3491 0.9082 0.7457; Zn 0.8729 0.5995 0.8090; N 0.3153 0.8692 0.9259; N 0.8039 0.6369 0.9672; C 0.3970 0.8497 0.5217; C 0.2980 0.8690 0.4902; C 0.4120 0.8137 0.6383; C 0.4751 0.8707 0.4512; C 0.2553 0.9095 0.3755; C 0.5079 0.7855 0.7044; C 0.5312 0.9839 0.7962; C 0.1406 0.8439 0.5818; C 0.2962 0.7684 0.7879; C 0.4093 0.8535 0.0095; C 0.2617 0.9174 0.9892; C 0.2570 0.8087 0.8901; C 0.4233 0.9892 0.7317; C 0.2489 0.8455 0.5873; C 0.3199 0.8096 0.6800; C 0.8499 0.6342 0.5397; C 0.9422 0.6556 0.6055; C 0.7777 0.6549 0.6093; C 0.8309 0.5931 0.4203; C 0.0380 0.6410 0.5675; C 0.6699 0.6441 0.5677; C 0.9752 0.4830 0.7310; C 0.0060 0.7315 0.8006; C 0.7764 0.7298 0.8112; C 0.7564 0.5822 0.0221; C 0.8771 0.6671 0.0685; C 0.7323 0.6858 0.9038; C 0.9032 0.5052 0.8145; C 0.9295 0.6899 0.7187; C 0.8252 0.6911 0.7196; H 0.4516 0.8662 0.3461; H 0.4966 0.9229 0.4697; H 0.5418 0.8409 0.4793; H 0.2966 0.9556 0.3700; H 0.1789 0.9231 0.3751; H 0.2562 0.8827 0.2849; H 0.5416 0.7553 0.6381; H 0.5620 0.8238 0.7426; H 0.4997 0.7534 0.7854; H 0.5402 0.9767 0.9008; H 0.5672 0.9417 0.7589; H 0.5732 0.0284 0.7806; H 0.1014 0.8728 0.5002; H 0.1187 0.8641 0.6683; H 0.1121 0.7930 0.5700; H 0.3607 0.7403 0.8346; H 0.2401 0.7309 0.7516; H 0.4531 0.8986 0.0297; H 0.4497 0.8178 0.9618; H 0.3977 0.8317 0.1011; H 0.2474 0.8982 0.0814; H 0.1917 0.9291 0.9265; H 0.3048 0.9629 0.0082; H 0.1817 0.8246 0.8522; H 0.2561 0.7779 0.9761; H 0.4181 0.9978 0.6281; H 0.3891 0.0321 0.7694; H 0.8772 0.6084 0.3522; H 0.7543 0.5970 0.3702; H 0.8461 0.5401 0.4394; H 0.0674 0.5923 0.6017; H 0.0941 0.6778 0.6059; H 0.0311 0.6408 0.4623; H 0.6289 0.6619 0.6398; H 0.6510 0.5917 0.5501; H 0.6406 0.6703 0.4772; H 0.9520 0.4981 0.6301; H 0.9849 0.4289 0.7312; H 0.0482 0.5046 0.7639; H 0.0779 0.7073 0.8193; H 0.9878 0.7431 0.8944; H 0.0156 0.7793 0.7542; H 0.7168 0.7606 0.7584; H 0.8285 0.7645 0.8674; H 0.8123 0.5465 0.0656; H 0.7043 0.5573 0.9466; H 0.7174 0.5998 0.0975; H 0.8438 0.6813 0.1510; H 0.9077 0.7118 0.0332; H 0.9361 0.6316 0.1007; H 0.7053 0.7162 0.9766; H 0.6699 0.6580 0.8500; H 0.9300 0.4911 0.9155; H 0.8324 0.4794 0.7861"}, "gas": {"Zn(C13H22N)(Et)": {"search": "The learned potential OrbMol-v2 relaxed 24 shaken starts, with any groups turned, and no other isomer tried. DFT relaxed the shape that it has in the crystal's start, and the potential's lowest. The second ended lower, by 1.6 kJ/mol.", "ligand_atoms_at_bonding_distance": "Zn has 4 C and 1 N", "dipole_D": 4.11, "structure_Å": "Zn 0.349 0.041 0.649; N -1.302 1.391 1.630; C 0.426 -1.656 -1.428; C 1.035 -0.484 -1.930; C -0.819 -1.298 -0.825; C 0.969 -3.051 -1.483; C 2.364 -0.372 -2.613; C -1.850 -2.283 -0.353; C 2.959 -1.171 1.277; C 0.418 2.022 -2.168; C -2.225 0.928 -0.649; C -2.192 0.546 2.432; C -0.689 2.427 2.467; C -1.989 1.969 0.463; C 1.904 -0.196 1.814; C 0.185 0.628 -1.659; C -0.995 0.132 -0.995; H 0.490 -3.651 -2.279; H 2.051 -3.061 -1.678; H 0.802 -3.593 -0.536; H 2.934 -1.311 -2.556; H 2.990 0.421 -2.167; H 2.257 -0.122 -3.684; H -2.357 -2.773 -1.205; H -1.404 -3.087 0.255; H -2.636 -1.813 0.257; H 2.542 -2.179 1.129; H 3.352 -0.845 0.301; H 3.820 -1.269 1.963; H 0.469 2.034 -3.272; H 1.367 2.457 -1.808; H -0.390 2.711 -1.879; H -3.039 0.245 -0.354; H -2.602 1.474 -1.533; H -1.620 0.083 3.249; H -2.616 -0.254 1.812; H -3.025 1.135 2.870; H -1.447 3.113 2.898; H 0.019 3.015 1.865; H -0.136 1.952 3.290; H -1.339 2.768 0.077; H -2.948 2.441 0.769; H 2.355 0.798 1.983; H 1.541 -0.533 2.802"}}}, "notes_on_the_results": {"doubts": ["In the gas Zn–N is over 6% from the crystal's length, so the molecule's own bonding changes as it leaves."]}, "run_times": ["r²SCAN single point on a molecule, to choose its spin, in VASP (44 atoms): 75 s on 16 vCPUs (Intel Xeon).", "rev-vdW-DF2 relaxation of a crystal and its cell in VASP (352 atoms): 2,359 s on 32 vCPUs (AMD EPYC).", "single points on a crystal, up to r²SCAN+rVV10, in VASP (352 atoms): 3,022 s on 32 vCPUs (AMD EPYC).", "rev-vdW-DF2 single point on a molecule in its crystal's shape, in VASP, 2 runs (44 atoms): 105 to 112 s each on 16 vCPUs (Intel Xeon).", "a search of a molecule's shapes, with the learned potential OrbMol-v2 (44 atoms): 122 s on 8 vCPUs (AMD EPYC).", "rev-vdW-DF2 relaxation of a molecule in VASP, 2 runs (44 atoms): 710 to 1,441 s each on 16 vCPUs (AMD EPYC).", "single points on a molecule, up to r²SCAN+rVV10, in VASP (44 atoms): 747 s on 16 vCPUs (AMD EPYC).", "single points on a molecule, up to PBE0, in VASP (44 atoms): 193 s on 16 vCPUs (AMD EPYC)."]}